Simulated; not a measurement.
{"formula": "SrAg3Sb2", "space_group": "C2/m", "property": "optical response and colour of a metal", "method": {"name": "r²SCAN+rVV10", "program": "dft", "known_error": "In our tests on 21 metals, its reflectance near 633 nm missed the measured one by 4 percentage points in the median, but by 19 to 28 in copper, TiN and AuAl₂, and in an earlier test by 38 in VN."}, "notes": ["The spectrum is that of independent particles, without local fields or spin–orbit coupling. The free electrons' damping isn't calculated, but taken as 0.1 eV. The transitions between bands are smeared by 0.1 eV, and their lifetimes, which would smooth peaks and dips, are left out.", "A reflectance is a flat surface's at normal incidence, and the colour is that of its mirror reflection in daylight. They and ε are means over polarisations. The film is free-standing and has that mean ε, and the sunlight is AM1.5G. The sphere is far smaller than the wavelength, and a value for a range is a mean over photon energy.", "r²SCAN+rVV10 puts the filled d bands of Ag too high, so any transitions from them begin too low, in a true metal by some tenths of an eV.", "The lowest plasmon is taken as the first energy at which ε₁ rises through zero with an ε₂ under 2, or under 5 if that zero is sharp. The strongest peak of energy loss can lie far higher. Over 8 eV ε₁ often grazes zero, so the plasmon can be many eV wide, and another zero could have counted. Its energy hasn't been tested against measurement."], "structure": {"cell": {"a": 17.401, "b": 4.552, "c": 8.172, "beta": 115.38}, "sites": [["Sr", "4i", 0.1402, 0, 0.0631], ["Ag", "4i", 0.0537, 0, 0.4062], ["Ag", "4i", 0.3054, 0, 0.5346], ["Ag", "4i", 0.4042, 0, 0.3347], ["Sb", "4i", 0.2047, 0, 0.7253], ["Sb", "4i", 0.4786, 0, 0.8076]], "relaxed_in": "r²SCAN+rVV10", "starting_structure": "a calculated one from the Alexandria database"}, "values": {"unscreened_plasma_energy_of_free_electrons_eV": 2.75, "least_unscreened_plasma_energy_over_polarisations_eV": 1.61, "polarisation_of_plasmon_and_onset": "in the direction in which the crystal conducts best", "lowest_plasmon_eV": 12.06, "interband_onset_eV": null, "reflectance_percent": {"450 nm": 47, "550 nm": 45, "633 nm": 43, "650 nm": 43}, "permittivity_at_633_nm": {"ε1": 11, "ε2": 15}, "interband_ε2": {"0.5 eV": 19, "0.75 eV": 11, "1 eV": 8.3, "1.25 eV": 8.1, "1.5 eV": 11, "2 eV": 15, "3 eV": 16, "5 eV": 6.9}, "colour_CIELAB": {"L*": 73, "a*": 1, "b*": -3, "C*": 3}, "sunlight_absorbed_by_an_opaque_piece_percent": 56, "daylight_through_a_10_nm_film_percent": 27, "width_of_hyperbolic_range_eV": 0.0, "absorption_of_a_small_sphere_in_water_um2_per_um3": {"400 to 700 nm": 11, "700 to 1350 nm": 5.0}, "mean_interband_ε2_from_800_to_2500_nm": 10}, "ground_state": {"method": "r²SCAN+rVV10", "program": "dft", "energy_above_hull_meV_per_atom": 36, "magnetic_order": "none"}, "notes_on_the_results": {"notes": ["The free electrons' plasma energy is 2.75 eV (3.3 along b, 3.1 at 5° from c and 1.6 nearly perpendicular to the bc plane). The plasmon is given for light polarised in the direction in which the crystal conducts best. That polarisation's ε₁ first rises through zero at 0.97 eV, but with an ε₂ of 5.7 that is too damped to count as a plasmon. The lowest zero that is sharp, or has little loss, is the plasmon at 12.06 eV.", "Up to 8 eV, the mean ε₂ of the transitions between bands has a local peak of 17 at 2.8 eV. For light polarised in the direction in which the crystal conducts best, the ε₂ of the transitions between bands is already over 1 at 0.3 eV, the lowest energy that is looked at, so no onset is given. A clear window, in which it stays under 1 just above the plasmon, is looked for only where the plasmon lies under 5 eV.", "At 633 nm, by axis, ε is 8.6 + 11i along b, 8.7 + 20i at 7° from c and 16 + 13i nearly perpendicular to the bc plane. Depending on the polarisation, the reflectance runs from 37 to 50%, a contrast of 12 points by the unrounded values.", "Between 0.5 and 5 eV, a small sphere of it in water absorbs with its most prominent peak at 0.92 eV, where its cross-section for each volume is 7.8 μm² per μm³ and ε is −2.2 + 6.4i for the polarisation that absorbs most. By 5 eV that cross-section has risen further, to 80. The sphere's plasmon needs ε₁ near −3.5 and a small ε₂.", "From 2.78 eV to 3.64 eV, ε₁ is negative for one polarisation and positive for another, and that is the widest of several such stretches. But to count as hyperbolic it has to be larger in size than ε₂ in both, and no such range is 0.05 eV wide. Within that stretch it comes nearest at 3.16 eV, where ε is −4.1 + 13i at 4° from c and 6.6 + 17i along b."]}, "run_times": {"this_property": ["r²SCAN+rVV10 single point with independent-particle optics (12 atoms, 240 k-points, 190 bands, k·p interpolation between the k-points): 1.7 min on 16 vCPUs (Intel Xeon)."]}}